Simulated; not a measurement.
{"formula": "Zr4CrZn3", "space_group": "P4/mmm", "property": "magnetic ground state among collinear orders", "method": {"name": "r²SCAN", "program": "dft", "known_error": "On metals of V to Ni other than oxides and halides in our tests, it told rightly whether a magnet has a net moment or is an antiferromagnet in 82 of 96, made strong magnets' net moments 14% too large on average, and gave moments to 13 of 22 that have no magnetic order. Its competing phases and elements may have used any of our builds. Put on one zero, their energies agreed within 0.13 meV per atom in nine of ten, but about one magnetic run in fifty ended in another state."}, "notes": ["The moments are spins alone, and a site's is that within a sphere whose radius is about 0.4 of its atom's shortest bond.", "A label such as Zr1 counts that element's sites, in the structure's order.", "Moments that are too large can reverse the polarisation's sign, as they do in iron.", "r²SCAN puts the magnetic metals Cr, Fe and Co too low in energy beside many of their compounds, so one that has been made can seem unstable, most of all where that element is among its competing phases.", "In our tests r²SCAN made most magnetic metals' net moments too large, a few by over half. A weak moment can be several times too large, and even a large one may not be real."], "caution": "Some of these results are doubtful; see the notes after them.", "values": {"magnetic_order": "ferromagnetic", "kind_of_order_is_decided_in_this_method": false, "net_moment_μB_per_formula_unit": 1.55, "magnetisation_T": 0.12, "site_moments_μB": {"Zr1": -0.31, "Cr": 2.39}, "spin_polarisation_at_fermi_level_percent": -38, "list_of_orders": [{"order": "parallel spins", "energy_meV_per_magnetic_atom": 0}, {"order": "spins opposed in none of the Cr–Cr pairs at 3.30 Å, none at 4.66 Å and all at 13.49 Å", "energy_meV_per_magnetic_atom": 6.7}, {"order": "spins opposed in 1/4 of the Cr–Cr pairs at 3.30 Å, half at 4.66 Å and none at 13.49 Å", "energy_meV_per_magnetic_atom": 52}, {"order": "spins opposed in half of the Cr–Cr pairs at 3.30 Å, half at 4.66 Å and none at 13.49 Å", "energy_meV_per_magnetic_atom": 64}, {"order": "spins opposed in all of the Cr–Cr pairs at 3.30 Å, none at 4.66 Å and none at 13.49 Å", "energy_meV_per_magnetic_atom": 154}]}, "structure": {"cell": {"a": 3.297, "c": 13.49}, "sites": [["Zr", "2g", 0, 0, 0.1236], ["Zr", "2g", 0, 0, 0.3748], ["Cr", "1c", 0.5, 0.5, 0], ["Zn", "1d", 0.5, 0.5, 0.5], ["Zn", "2h", 0.5, 0.5, 0.2506]], "relaxed_in": "r²SCAN", "starting_structure": "a calculated one from the Alexandria database"}, "ground_state": {"method": "r²SCAN", "program": "dft", "energy_above_hull_meV_per_atom": 55}, "notes_on_the_results": {"notes": ["By their coarse meshes of k-points, the list's energies can be several meV off.", "The polarisation is averaged over about 0.1 eV, and is negative since it favours the minority spin.", "The magnetic order is undecided, since the lowest states are too close to rank with confidence. One of them has opposed spins and no net moment, and the values are for another. The opposed moments on Zr are too small to count in the order's name, and over 0.5 μB they would make it ferrimagnetic.", "This is the lowest state found from nine collinear starts. The list's distances and energies, per Cr, are from rougher runs with fewer k-points, on the structure relaxed from parallel spins. With the two compared states relaxed and with the full k-points, the best other state (spins opposed in half of the pairs at 3.30 Å, half at 4.66 Å and none at 13.49 Å) lies 1.1 meV per Cr higher. The list leaves out further states, from +124 up.", "The best other state, which lay at +64 meV per Cr in the rougher runs, has relaxed into a structure that differs from the ground state's by a strain of up to 0.9% and shifts of up to 0.13 Å. A start with parallel spins that is relaxed from there reaches no clearly lower form."]}}